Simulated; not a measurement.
{"material": "amorphous SiO₂/largely crystalline HfO₂ with an oxide layer of 75% Mo and 25% Ti", "family": "dipole layers between amorphous silica and largely crystalline hafnia", "design": {"dopant": "Mo", "codopant": "Ti", "share": 25}, "added_cations_1e14_per_cm2": {"Mo": 5.44, "Ti": 1.81}, "method": "Learned potentials made this structure. NEP89 quenched the two films, and PET-MAD relaxed them, and then, with every mass set to 25 u, melted the middle of the stack at 5000 K, held it at 3200 K for 4.5 ps, cooled it to 1400 K in 9 ps and then to 100 K, and relaxed it. r²SCAN in our DFT code at 500 eV (PAW, Γ point, dipole correction) then relaxed it for up to 12 steps, towards 0.12 eV/Å. Atoms tagged 0 stayed where the potentials put them, and those tagged 2 moved as one body. The undoped stacks' and crystalline oxides' values were calculated beforehand in our DFT code, with the same PAW files. A threshold shift is the vacuum step of a blank, which is the same stack with a layer of HfO₂, less this stack's. Each film's order is measured by the strongest Bragg peak of its outermost 12 cations, which is 1 in a perfect crystal. With only that many atoms, even a glass has a sizeable peak by chance. They are mostly atoms that are held during the melt, so either film can be less ordered nearer the layer. A cell counts only if a chain of bonds to oxygen joins the silica to the hafnia. By our own rule, a bond is within 1.25 times the sum of two covalent radii, or 3.1 Å for Ag, Cd, Hg, Tl, Pb, Bi and Po. This test wasn't applied to the blank's cells, or to those of the check against measurements.", "check_against_measurements": {"summary": "This method missed its check against measured shifts twice. At first, against the stack with no layer, only three of La, Al, Y, Mg and Sc had the right sign, where four were asked. The blank was brought in after that, and Ti, Ta, Sr and three lanthanides were tried, the last with Y standing in for them in the melt. Differences between layers were then 0.32 V off (root mean square), where 0.25 was allowed and predicting no change gives 0.44. Against the blank, ten of the 11 shifts were too negative, and two of the three measured as positive weren't reproduced. The most negative shift was about twice the largest reported for it, and for the four new elements with negative measured shifts, differences were no better than predicting none. So the check supports a large change's direction, and not its size. Most measured doses are unknown, and two values are inferred from abstracts. The other elements, and the gap, thickness and energy, are unchecked.", "properties": {"threshold shift": {"bar": "missed, with differences between layers 0.32 V off, where 0.25 was allowed and predicting no change gives 0.44, and two of three measured positive shifts not reproduced", "least_change_taken_as_resolved": "0.75 V"}}}, "limits": "There is no silicon channel, gate metal or fixed charge, and the layer was put at the interface by hand. The potentials have no explicit long-range electrostatics. PET-MAD's energies favour large dipoles more than r²SCAN's do, so it probably exaggerates differences between layers. The slab's free faces can set its gap. The melt's height is fixed by an assumed volume for each oxide, which the added thickness mostly repeats.", "zero_of_the_shifts": "The blank only adds HfO₂ to HfO₂, which should shift nothing, yet its vacuum step lies 0.26 ± 0.05 V from that of the stack with no layer, for an unknown cause. So the zero of these shifts is unsure by about that much, and those from the blank were mostly more negative than the measured ones.", "cells": 107, "threshold_shift_V": {"mean": -0.393, "standard_error": 0.073}, "added_thickness_angstrom": {"mean": 4.028, "standard_error": 0.031}, "slab_gap_r2SCAN_plus_HSE06_opening_eV": {"mean": 3.233, "standard_error": 0.05}, "energy_per_cation_from_crystalline_oxide_eV": {"mean": -0.016, "standard_error": 0.035}, "single_cells_shifts_V": [0.4, -1.97, -0.7, -0.92, -0.98, 0.47, -0.21, -0.32, 0.03, -1.2, 1.01, -0.38, 0.5, 0.41, -1.22, 0.37, -0.0, 0.03, 0.09, 0.2, -0.56, -0.12, 0.03, -0.73, 0.31, -0.98, -1.12, 0.13, 0.38, -0.02, -0.37, -0.89, -0.29, -0.52, -0.5, -1.52, -1.13, 1.27, 0.63, 0.66, 0.61, -1.32, 0.22, 0.16, -1.09, 0.93, 0.5, 0.31, -1.16, -1.31, -1.7, 0.12, -1.07, -0.38, 0.07, 0.26, -0.85, -0.84, -0.47, -0.24, 0.8, -1.33, -0.55, -2.57, -0.73, -1.07, 0.77, -1.66, -0.52, -1.83, 0.03, -1.17, -0.41, -0.58, -0.91, 0.26, -1.31, -0.39, -0.45, -0.14, -0.64, 0.16, 0.19, 1.41, 0.55, -0.77, -0.43, 0.03, -1.51, 0.64, -1.06, -0.27, -0.65, 0.07, -0.58, -0.7, -0.36, -0.83, -1.02, -0.63, -0.59, -0.01, -2.11, -1.01, -1.06, -0.2, 0.04], "report": "Means over 107 cells, each ± its standard error. Learned potentials melted, quenched and relaxed them, and r²SCAN relaxed their middles further.\nLeft out: 12 because no chain of bonds joined the silica to the hafnia; 8 because the gap was under 0.2 eV; 1 because an atom of the melt reached an outer face.\nThreshold shift from the blank: −0.39 ± 0.07 V. Single cells scatter by 0.75 V, with quartiles of −0.95, −0.39 and +0.15 V.\nThat is a dipole of −0.14 ± 0.03 D for each added cation, counted positive where the hafnia's side is positive.\nFrom the stack with no layer, the shift would be −0.13 ± 0.07 V. The check against measurements didn't settle which zero is better.\nFormal ionic charges on the same atoms, with no electronic screening, would give +0.11 ± 0.46 V from the blank.\nIn 4 of the cells, HSE06 at fixed atoms moves the shift by −0.04 ± 0.02 V. That isn't included.\nNo measured shift was compared for Mo.\nMeasured with Ti alone, in other stacks: about +0.25 V for 1 nm of its oxide (Maeng et al., Applied Physics Letters 96, 082905, 2010).\nMo: effective coordination number 4.1, with Mo–O bonds of 1.79 Å. Of its oxygens, 15% also bind Si and 48% Hf. Its depths have a standard deviation of 2.0 Å.\nTi: effective coordination number 4.4, with Ti–O bonds of 1.87 Å. Of its oxygens, 23% also bind Si and 47% Hf. Its depths have a standard deviation of 2.3 Å.\nAgainst the stack with no layer, Si–O–Si bridges change by +0.7 ± 0.2 a cell, and oxygens on just one Si by −1.3 ± 0.4. Against the blank, whose HfO₂ itself opens about two bridges, they change by +2.7 ± 0.2 and −5.4 ± 0.4.\nIn 22 of the 107 cells in the mean, cutting 3 bonds or fewer would part the two films. The other 85 have a mean shift of −0.41 ± 0.08 V.\nThe outermost cations' strongest Bragg peak has a median of 1.00 in the hafnia and 0.58 in the silica.\nThickness added to the stack with no layer: +4.03 ± 0.03 Å. The melt was held 3.73 Å taller, by an assumed 51.4 Å³ for each added cation with its oxygen, so this thickness mostly repeats an input.\nGap of the whole slab: 3.23 ± 0.05 eV, against 5.08 in the blank. It is r²SCAN's mean of 2.17 eV, plus the 1.07 eV that HSE06 adds in 4 of the cells.\nIn r²SCAN the highest filled state lies 95% on O, with 54% in the two unmelted outer layers. In r²SCAN the lowest empty state lies 57% on Mo, 37% on O, with 0% in the two unmelted outer layers. A state's shares are as our DFT code divides it among the atoms, and another division would give other shares.\nEnergy to take in a cation from MoO₃ (space group 52, relaxed in r²SCAN in VASP) and TiO₂ (space group 136, relaxed in r²SCAN in VASP): −0.02 ± 0.03 eV. It includes what the fast quench leaves in the glass.\nr²SCAN's root mean square force on the melted atoms was 0.20 eV/Å before it relaxed them. The largest force left in a cell has a median of 0.10 eV/Å, and is at most 2.14.", "run_times": ["melt and quench of 2 cells with the learned potential PET-MAD, 64 runs (174 atoms): 2,381 to 6,620 s each on 4 vCPUs (AMD EPYC, Intel Xeon).", "r²SCAN relaxation in our DFT code, 127 runs (174 atoms): 99 to 1,526 s each on 16 vCPUs (AMD EPYC, Intel Xeon).", "HSE06 single point in our DFT code, 4 runs (174 atoms): 614 to 946 s each on 16 vCPUs (AMD EPYC, Intel Xeon)."]}